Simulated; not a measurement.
{"formula": "Nb2W3", "space_group": "I4/mmm", "property": "orbital make-up of the electronic states", "method": {"name": "r²SCAN, with Löwdin's projections of the states", "program": "our DFT code", "known_error": "In our tests on 61 crystals, our DFT code and VASP agreed within 0.05 eV on a centre and 1 point on a share nine times in ten, but another choice of orbitals often changes a share by 10 to 60% of itself, and typically moves a centre by 0.1 eV, or by 0.3 for an early metal's d and 0.7 for a metal's p."}, "notes": ["Our DFT code projects the states on free atoms' orbitals, made orthogonal by Löwdin's method, and our own script averages over energy, so counts and shares are approximate.", "A shell's centre is the mean energy of the middle 80% of its filled states, over all its element's atoms, and its marks are the means around their 10% and 90% points. Its count includes its share of the bonds, so a formally empty shell has one too.", "Energies are from the Fermi level, and states are counted down to −17 eV. A shell may have gaps between its marks, so its centre is a mean and needn't be a level. Weight in a distant band can pull a mark far out, and the centre too.", "Densities of states are of both spins, and are converged to about 5%, except beside narrow peaks and in dips. Those at the Fermi level are averaged over about 0.1 eV, so beside a steep edge they take in its tail.", "The rest of the states lies in shells that aren't named, such as most elements' outer s, or in no orbital, as between the atoms. Most metals' empty p shells aren't projected on, so their neighbours' counts and shares take in part of that weight.", "These states are calculated without spin–orbit coupling, which would split W 5d."], "structure": {"cell": {"a": 3.211, "c": 16.133}, "sites": [["Nb", "4e", 0, 0, 0.4002], ["W", "2a", 0, 0, 0], ["W", "4e", 0, 0, 0.2028]], "relaxed_in": "r²SCAN", "starting_structure": "a calculated one from the Alexandria database"}, "values": {"filled_shells": {"Nb 4d": {"electrons_per_atom": 4.2, "centre_eV": -2.24, "lower_mark_eV": -4.4, "upper_mark_eV": -0.7}, "W 5d": {"electrons_per_atom": 4.9, "centre_eV": -2.28, "lower_mark_eV": -4.3, "upper_mark_eV": -0.7}}, "states_at_the_fermi_level_per_eV_per_atom": 0.47, "mean_states_per_eV_per_atom_in_ranges_from_the_fermi_level": {"−1.5 to 0 eV": 1.16, "−0.3 to 0 eV": 0.53, "0 to 0.3 eV": 0.46, "0 to 1.5 eV": 0.44}, "shares_at_the_fermi_level_percent": {"W 5d": 49, "Nb 4d": 30, "the rest": 21}, "states_at_the_fermi_level_per_eV_per_atom_of_its_element": {"Nb 4d": 0.35, "W 5d": 0.38}}, "ground_state": {"method": "r²SCAN", "program": "our DFT code", "energy_above_hull_meV_per_atom": 8, "magnetic_order": "none"}, "notes_on_the_results": {"notes": ["Within 1.5 eV of the Fermi level the density of states, per eV and atom and averaged over about 0.1 eV, is highest (1.64) at −0.95 eV. It stays above half of that from −2.68 to −0.38 eV, which reaches beyond those 1.5 eV. Within 1.5 eV of the Fermi level it is lowest (0.29) at +0.60 eV."]}, "run_times": {"this_property": ["Our DFT code, r²SCAN single point with density of states (5 atoms, 11×11×11 k-mesh, 21×21×21 k-mesh for the density of states): 10 s on 16 vCPUs (AMD EPYC)."]}}